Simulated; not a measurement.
{"formula": "Ba6IrO2", "space_group": "C2/c", "property": "relaxed structure and formation energy", "method": {"name": "r²SCAN+rVV10", "program": "our DFT code", "known_error": "On layered crystals in our tests, it missed measured formation enthalpies by 0.08 eV per atom and volumes by 1.9% on average. Its competing phases and elements may have used any of our builds. Put on one zero, their energies agreed within 0.13 meV per atom in nine of ten, but about one magnetic run in fifty ended in another state."}, "notes": ["A learned potential took the relaxation's first steps, and DFT finished it. No distortion of lower symmetry was looked for, except any that an order of spins or orbitals brings, so the crystal may be unstable against one.", "The values with spin–orbit coupling rest on a further run, with no atom moved and the spins started along c. All the others leave it out. In our tests on six compounds, our DFT code and VASP differed by 0.01 eV per atom on average in the coupling's effect on the formation energy.", "The hull is built from a list of measured and predicted phases of these elements, in the same method. Most of those were relaxed by a learned potential and then loosely by DFT, which in a few left the potential's cell as it was.", "In our tests the cohesive energies of 22 transition metals missed by 0.4 eV per atom on average, and a compound carries its elements' errors in proportion.", "The states at the Fermi level are averaged over about 0.1 eV.", "A label such as Ba1 counts that element's sites, in the structure's order.", "The formation energy is relative to bcc Ba, fcc Ir and O₂ molecules.", "Our list of phases has no other structure of this formula, so none was compared.", "r²SCAN+rVV10 can give a metal moments that are too large, or that the real one lacks, and can choose the wrong order."], "caution": "Some of these results are doubtful; see the notes after them.", "structure": {"cell": {"a": 15.711, "b": 13.194, "c": 7.849, "beta": 109.53}, "sites": [["Ba", "8f", 0.1023, 0.0672, 0.4811], ["Ba", "8f", 0.1162, 0.4321, 0.6346], ["Ba", "8f", 0.1175, 0.2553, 0.1134], ["Ir", "4e", 0, 0.4122, 0.25], ["O", "8f", 0.0686, 0.0844, 0.1366]], "relaxed_in": "r²SCAN+rVV10", "before_relaxation": {"source": "a calculated one from the Alexandria database", "space_group": "C2/c", "cell": {"a": 16.189, "b": 13.424, "c": 7.961, "beta": 109.25}, "sites": [["Ba", "8f", 0.0984, 0.0708, 0.4828], ["Ba", "8f", 0.1116, 0.4297, 0.6359], ["Ba", "8f", 0.1209, 0.2544, 0.1225], ["Ir", "4e", 0, 0.4031, 0.25], ["O", "8f", 0.0696, 0.0825, 0.1394]]}}, "values": {"formation_energy_eV_per_atom": -1.276, "energy_above_hull_meV_per_atom": 83, "cohesive_energy_eV_per_atom": 4.24, "band_gap_eV": 0.0, "states_at_fermi_level_per_eV_per_atom": 0.46, "unenhanced_sommerfeld_coefficient_mJ_per_K2_per_mol_of_atoms": 1.08, "density_g_per_cm3": 4.54, "volume_Å3_per_atom": 42.6, "magnetic_order": "ferromagnetic", "kind_of_order_is_decided_in_this_method": false, "net_moment_μB_per_formula_unit": 0.65, "formation_energy_with_spin_orbit_eV_per_atom": -1.262, "band_gap_with_spin_orbit_eV": 0.0, "states_at_fermi_level_with_spin_orbit_per_eV_per_atom": 0.46, "dimensions_of_bonding": 2, "is_polar": false, "nearest_neighbours_Å": {"Ba–O": 2.41, "Ba–Ir": 2.97}, "neighbours": {"Ba1": "3 O (1 at 2.49, 1 at 2.54 and 1 at 2.59 Å) [BaO₃, with angles of 78, 83 and 125°]", "Ba2": "2 Ir at 2.97 and 3.08 Å (98° apart)", "Ba3": "1 O at 2.41 Å and 1 Ir at 3.19 Å (O–Ba–Ir 110°)", "Ir": "6 Ba (2 at 2.97, 2 at 3.08 and 2 at 3.19 Å) [octahedron, angles 82 to 100°]", "O": "4 Ba at 2.41 to 2.59 Å"}, "shortest_distances_of_other_pairs_Å": {"Ba–Ba": 3.77}, "lowest_mixture_of_other_formulas": [{"formula": "Ba6Ir", "space_group": "Pnma", "share_of_atoms": 0.458, "formation_energy_eV_per_atom": -0.159, "structure_is_from": "Alexandria"}, {"formula": "BaO", "space_group": "Fm-3m", "share_of_atoms": 0.444, "formation_energy_eV_per_atom": -2.831, "structure_is_from": "the Materials Project"}, {"formula": "Ba8Ir7", "space_group": "P-6m2", "share_of_atoms": 0.098, "formation_energy_eV_per_atom": -0.282, "structure_is_from": "our own calculations"}], "energy_above_that_mixture_meV_per_atom": 83}, "notes_on_the_results": {"notes": ["A rougher run with slight opposed spins ended close enough in energy to parallel spins that those may not be the lowest, so the kind of order isn't decided.", "Through its 3 O, Ba1 shares edges with 2 Ba, and corners with 5 Ba (Ba–O–Ba 102 to 126°). Through its 1 O, Ba3 shares corners with 3 Ba (Ba–O–Ba 102 to 126°). That count leaves out Ir.", "The strongest bonds, judged by their lengths, form layers, and the shortest contact between those is Ba–O at 4.67 Å.", "The relaxed crystal is itself among the listed phases, one from Alexandria."]}, "run_times": {"relaxation_and_ground_state": ["The learned potential PET-MAD, first guess at the structure, which DFT may not use (18 atoms): 15 s on 4 vCPUs (AMD EPYC).", "Our DFT code, r²SCAN+rVV10 single point, 9 runs: from 16 s (18 atoms, 48 k-points, light settings) to 14 min (18 atoms, 48 k-points, spin-polarised, light settings) on 4 vCPUs, summing to 45 min.", "Our DFT code, r²SCAN+rVV10 relaxation (18 atoms, 60 k-points, spin-polarised, 6 steps): 85 s on 16 vCPUs (AMD EPYC).", "Our DFT code, r²SCAN+rVV10 relaxation, 2 runs (18 atoms, 120 k-points, 2 steps): 4 s and 6 s (spin-polarised) on one H100 GPU.", "Our DFT code, r²SCAN+rVV10 relaxation (18 atoms, 60 k-points, 7 steps): 91 s on 4 vCPUs (AMD EPYC 9R45).", "Our DFT code, r²SCAN+rVV10 single point with band energies (18 atoms, 120 k-points, bands at 105 k-points, spin-polarised): 7 s on one H100 GPU.", "Our DFT code, r²SCAN+rVV10 single point with density of states (18 atoms, 36 k-points, 288-point k-mesh for the density of states, spin-polarised): 5 s on one H100 GPU.", "Our DFT code, r²SCAN+rVV10+SOC single point with density of states (18 atoms, 36 k-points, 288-point k-mesh for the density of states): 2.9 min on one H100 GPU.", "Together these used 3.5 vCPU-hours and 3.2 min of an H100."]}}